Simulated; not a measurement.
{"what": "the O 1s and Hf 4f XPS lines at a defect", "defect": "interstitial H", "place": "0.8 Å into the amorphous Al₂O₃ from interface 2, amorphous HfO₂ over amorphous Al₂O₃", "stack": "amorphous HfO₂ on amorphous Al₂O₃", "series": ["XPS lines: interstitial H in a stack of amorphous HfO₂ on amorphous Al₂O₃, by its depth at interface 2, amorphous HfO₂ over amorphous Al₂O₃"], "model": "The clean cell has 250 atoms and is 11.0 × 11.0 Å in the plane. It repeats 12 Å of amorphous HfO₂ and 11 Å of amorphous Al₂O₃, with no vacuum. The periodic stack has 12 Å of amorphous HfO₂ and 11 Å of amorphous Al₂O₃, with two abrupt interfaces and no hydrogen. Both glasses were melted and quenched together, with walls to keep their cations from mixing, on the learned potential NEP89, and then annealed on the learned potential PET-MAD, while a restraint kept the layers from polarising along the normal. This one was chosen from 8 that r²SCAN relaxed, by their energies, gaps, built-in fields and odd coordinations. r²SCAN aged it by keeping whichever of 210 local disturbances lowered it, and relaxed its atoms and its period at a fixed area. It is one model of many possible local structures.", "method": "XPS binding energies by ΔSCF in VASP 6.6.1, with plane waves to 420 eV and PAW potentials, in the screened hybrid HSE06, the meta-GGA r²SCAN and the GGA PBEsol, each self-consistent. A binding energy is the total energy with one core electron taken from one atom, less the ground state's, with the atoms held. The valence electrons relax about the hole. The hole is spherical and has no spin, and the other core electrons are frozen, so there are no multiplets, spin–orbit splittings, satellites or widths. The structures were relaxed beforehand in our DFT code's HSE06. The runs have the one k-point (¼, ¼, ¼). The electron leaves the cell, and the hole's periodic images are removed by this study's own solution of Komsa and Pasquarello's model, with the layers' calculated optical permittivities. That leaves a lone hole at its nearest interface, with the thick layer on each side going on for ever, and with any layer of under 8.5 Å between them as it is. No layer has free carriers. The defect has the lowest form that a search found near its site, from starts that were built by rule or proposed by learned potentials. It's named as it was built, and its bonds show what it became. Only a few of the added and near atoms have a hole. Most near ones were picked for a bond to an added atom or for the largest change of their potential in our DFT code, so they aren't typical. Each charge has the spin that a search for lower electronic states found in our DFT code, and keeps it with the hole. Of the charges that stayed at the defect, those given are up to three that HSE06 has lowest as the Fermi level crosses the gap of amorphous HfO₂, with the one at its top, and the neutral one of a bare O vacancy. None under −4 was tried, and those over +4 only for some impurities and added protons. The defect's own images are removed by that model too, with static permittivities, and its cell is lined up with the clean stack at the far atoms. The PAW files are Al_GW, H, Hf_sv_GW and O. VASP's warning from BRMIX comes once, as a charged cell's run starts from neutral atoms' densities, and is harmless there. Where mixing didn't settle, a run went on by direct minimisation, and any error from FEXCP is that first try's.", "known_errors": "Against measurements, this study's HSE06 values (r²SCAN's at metals) were off on average by 0.32 eV (28.4%) in 55 shifts of atoms at interfaces or defects (with the right sign in 50 of the 51 of 0.3 eV or more), 0.33 eV (12.1%) in 16 shifts between layers (with the right sign in 16 of the 16 of 0.3 eV or more) and 0.42 eV (42% of a typical shift of 1 eV) in 38 lines counted from another element's or from a metal's Fermi level. Our marks are 25% with nine right signs in ten for each of the first two groups, and 0.5 eV for the third. By those, the first misses. Without GeO₂'s values, whose miss led us to change Ge's PAW file, the first group was 0.29 eV (26.6%) off, and the first misses. 49 more measured values have no calculated one. A measured peak's assignment to a bonding is itself often inferred, and some were measured on another shell, as Ga's and Ge's 3d. Of the shifts in the first two groups, O's 12 were 0.50 eV (32.1%) off. As a test of the frozen core, HSE06's shifts between gas molecules were set against all-electron ΔSCF in PySCF: O 1s was, on average over 15 shifts, 0.02 eV (1%) off; Hf 4f was, on average over 3 shifts, 0.29 eV (21%) too large. In r²SCAN, a cell of twice the area moved six shifts in three clean stacks by up to 0.04 eV (4% of a shift of 1 eV), and a 4 × 4 mesh of k-points by up to 0.01. A shift between two layers includes this model's interface dipole. Its error can only be judged from the band offsets, which have the functional's own error too. In our DFT code's HSE06 its barrier for electrons from amorphous HfO₂ into amorphous Al₂O₃, as a mean over its interfaces, is 0.35 eV (126%) under the difference of their measured barriers on Si, and has the opposite sign, so which side's band edge is the higher is probably wrong here. Over this study's defects the size checks average 0.02, 0.03 and 0.07 eV at charges 0, ±1 and ±2 (about 9, 3 and 6% of the initial-state changes), though far-reaching forms have none. At ±3 and ±4, where few have one, the correction for the defect's images averages 0.4 eV (25%). No higher charge has one, so those are the least sure. ", "notes": ["With the defect in charge +1, 5 bonds beyond the defect's own atoms have formed or broken, so the changes include a rearrangement of the stack.", "With the defect in charge −1, 8 bonds beyond the defect's own atoms have formed or broken, so the changes include a rearrangement of the stack."], "conventions": "A shift is positive where the binding energy is higher, and counts from a layer's mean line in the clean stack: O 1s and Hf 4f from that of the amorphous HfO₂ and O 1s from that of the amorphous Al₂O₃. A mean line is that of the layer's regular inner atoms, with their mean initial state and the mean screening of up to three of them. A shift's initial-state part is that of the core's Kohn–Sham level in the ground state, and its final-state part is the rest, which comes from how the hole is screened. Where both layers have an element, each atom's shift counts from the layer in which it lies. No shift between the two layers is given, since this model's interface dipole is probably far from a real stack's. Each binding energy is calculated as a difference from the same line in a gas, and put on an absolute scale by the measured O 1s at 539.9 eV in H₂O (as given in Huang, J. Chem. Theory Comput., 20, 7990, 2024). A shift uses no measured value. The valence edge of amorphous HfO₂ is its bulk's, at the layer's middle in the clean stack, in each functional's own bands, and a crystal's includes spin–orbit coupling. Its distance from this cell's last filled level is our DFT code's, with r²SCAN's for PBEsol. A measurement from the Fermi level is higher by that level's height over the edge. An IAO charge is an atom's charge in our DFT code's intrinsic atomic orbitals, in HSE06, without the hole. Atoms keep their numbers in the clean stack. A depth counts from the plane that divides two layers, which an interface's own atoms can lie on either side of. Interface 1 is amorphous HfO₂ under amorphous Al₂O₃. Interface 2 is amorphous HfO₂ over amorphous Al₂O₃. Added atoms follow the last. A change is an atom's binding energy with the defect, less its own in the clean stack. Places in Å count from the defect's centre, with z across the layers. In the model of the images the defect is three Gaussian charges of either sign, at that centre and 4 Å above and below it, which add up to its own and are fitted to the far atoms' levels.", "mean_lines_of_the_clean_stack": [{"line": "Hf 4f", "layer": "amorphous HfO₂", "inner_atoms": 21, "of_which_a_hole_counts_in_the_mean": 3, "shift_eV": "the zero", "Hf 4f binding energy from the valence edge of amorphous HfO₂, less that of gaseous HfF₄ from the vacuum, eV": {"HSE06": -11.55, "r²SCAN": -10.76, "PBEsol": -10.48}, "standard_deviation_of_their_initial_state_shifts_in_PBEsol_eV": 0.24, "slope_of_the_layer's_initial_state_shifts_along_z_in_PBEsol_eV_per_nm": 0.04, "part of the line that is screening by the other layers, in the continuum model, eV": 0.04}, {"line": "O 1s", "layer": "amorphous HfO₂", "inner_atoms": 39, "of_which_a_hole_counts_in_the_mean": 3, "shift_eV": "the zero", "O 1s binding energy from the valence edge of amorphous HfO₂, eV": {"HSE06": 527.45, "r²SCAN": 528.19, "PBEsol": 528.61}, "standard_deviation_of_their_initial_state_shifts_in_PBEsol_eV": 0.29, "slope_of_the_layer's_initial_state_shifts_along_z_in_PBEsol_eV_per_nm": 0.04, "part of the line that is screening by the other layers, in the continuum model, eV": 0.04}, {"line": "O 1s", "layer": "amorphous Al₂O₃", "inner_atoms": 39, "of_which_a_hole_counts_in_the_mean": 3, "shift_eV": "the zero", "standard_deviation_of_their_initial_state_shifts_in_PBEsol_eV": 0.45, "slope_of_the_layer's_initial_state_shifts_along_z_in_PBEsol_eV_per_nm": -0.36, "part of the line that is screening by the other layers, in the continuum model, eV": -0.07}], "the_same_atoms_in_the_clean_stack": [{"atom": "O236", "place": "1.3 Å into the amorphous HfO₂ from interface 2", "bonds_angstrom": {"Al161": 1.842, "Hf34": 2.203, "Hf11": 2.278, "Hf37": 2.316}, "iao_charge": -0.84, "O 1s shift, eV": {"HSE06": 0.5, "r²SCAN": 0.47, "PBEsol": 0.45}, "parts_of_PBEsol's_shift_eV": {"initial_state": 0.18, "final_state": 0.27}}, {"atom": "Hf34", "place": "1.0 Å into the amorphous HfO₂ from interface 2", "bonds_angstrom": {"O193": 1.987, "O87": 1.993, "O230": 2.016, "O236": 2.203, "O189": 2.308, "O42": 2.379, "O214": 2.463}, "iao_charge": 1.59, "Hf 4f shift, eV": {"HSE06": 0.45, "r²SCAN": 0.43, "PBEsol": 0.39}, "parts_of_PBEsol's_shift_eV": {"initial_state": 0.31, "final_state": 0.08}}, {"atom": "O204", "place": "0.9 Å into the amorphous Al₂O₃ from interface 2", "bonds_angstrom": {"Al122": 1.773, "Al170": 1.776, "Hf18": 2.056}, "bond_angles_degrees": [113, 121, 123], "iao_charge": -0.84, "O 1s shift, eV": {"HSE06": 0.71, "r²SCAN": 0.65, "PBEsol": 0.61}, "parts_of_PBEsol's_shift_eV": {"initial_state": 0.71, "final_state": -0.1}}], "with_the_defect": [{"charge": "+1", "net_spin_moment_mu_B": 0, "Fermi levels at which our DFT code's HSE06 has it lowest of the charges that stayed at the defect, in eV over the valence edge of amorphous HfO₂ where that layer comes nearest, in a gap of 5.55 eV": [0.0, 3.35], "place": "0.7 Å into the amorphous HfO₂ from interface 2", "new_bonds_angstrom": {"Hf11–O57": 2.27, "Hf36–O184": 2.59, "Hf37–O219": 2.34, "O236–H251": 1.01}, "broken_bonds_angstrom": {"Hf11–O113": 3.43, "Hf37–O236": 3.18}, "atoms_with_a_hole": [{"atom": "O236", "which": "bonded to the added H", "place": "1.1 Å into the amorphous HfO₂ from interface 2", "bonds_angstrom": {"H251": 1.01, "Al161": 1.881, "Hf34": 2.333, "Hf11": 2.47}, "iao_charge": -0.8, "O 1s shift, eV": {"HSE06": 2.04, "r²SCAN": 2.03, "PBEsol": 1.86}, "parts_of_PBEsol's_shift_eV": {"initial_state": 1.07, "final_state": 0.79}, "change_eV": {"HSE06": 1.54, "r²SCAN": 1.56, "PBEsol": 1.41}, "parts_of_PBEsol's_change_eV": {"initial_state": 0.89, "final_state": 0.52}}, {"atom": "Hf34", "which": "2.7 Å from the defect's centre", "place": "1.0 Å into the amorphous HfO₂ from interface 2", "bonds_angstrom": {"O193": 1.986, "O230": 1.999, "O87": 2.01, "O42": 2.242, "O189": 2.284, "O236": 2.333, "O214": 2.427}, "iao_charge": 1.59, "Hf 4f shift, eV": {"HSE06": 0.73, "r²SCAN": 0.7, "PBEsol": 0.65}, "parts_of_PBEsol's_shift_eV": {"initial_state": 0.56, "final_state": 0.09}, "change_eV": {"HSE06": 0.28, "r²SCAN": 0.28, "PBEsol": 0.26}, "parts_of_PBEsol's_change_eV": {"initial_state": 0.26, "final_state": 0.0}}, {"atom": "O204", "which": "3.7 Å from the defect's centre", "place": "1.0 Å into the amorphous Al₂O₃ from interface 2", "bonds_angstrom": {"Al170": 1.768, "Al122": 1.784, "Hf18": 2.04}, "bond_angles_degrees": [112, 119, 126], "iao_charge": -0.83, "O 1s shift, eV": {"HSE06": 0.8, "r²SCAN": 0.75, "PBEsol": 0.7}, "parts_of_PBEsol's_shift_eV": {"initial_state": 0.8, "final_state": -0.1}, "change_eV": {"HSE06": 0.09, "r²SCAN": 0.09, "PBEsol": 0.09}, "parts_of_PBEsol's_change_eV": {"initial_state": 0.09, "final_state": 0.0}}], "near_atoms_angstrom": {"H251": [0.0, 0.0, 0.0], "O236": [-0.93, 0.08, 0.38], "O113": [1.52, -0.2, -0.34], "Al161": [-2.35, -0.54, -0.69], "O193": [0.64, 2.24, 0.99], "Hf11": [-0.67, -2.1, 1.5], "Hf34": [-1.19, 2.4, 0.24], "Hf18": [2.41, 1.43, 0.27], "O173": [-1.39, -0.71, -2.36], "Al121": [2.01, -1.85, -0.76], "O49": [-2.0, -2.24, -0.1], "O68": [-0.03, 1.73, -2.59], "O189": [-2.54, 1.31, -1.25], "O61": [1.62, -2.52, 0.87], "O180": [0.72, -2.52, -1.75], "O92": [0.75, -1.2, 2.83], "Al122": [1.58, 1.1, -2.9], "O204": [2.74, 1.76, -1.72]}, "PBEsol's initial-state changes of the near atoms' lines, with no hole, eV": {"O236 1s": 0.89, "O113 1s": 0.06, "Al161 2p": 0.3, "O193 1s": 0.19, "Hf11 4f": -0.06, "Hf34 4f": 0.26, "Hf18 4f": 0.12, "O173 1s": 0.13, "Al121 2p": 0.08, "O49 1s": 0.27, "O68 1s": 0.11, "O189 1s": 0.26, "O61 1s": 0.18, "O180 1s": -0.15, "O92 1s": 0.14, "Al122 2p": 0.11}}, {"charge": "−1", "net_spin_moment_mu_B": 0, "Fermi levels at which our DFT code's HSE06 has it lowest of the charges that stayed at the defect, in eV over the valence edge of amorphous HfO₂ where that layer comes nearest, in a gap of 5.55 eV": [3.37, 5.55], "place": "0.1 Å into the amorphous HfO₂ from interface 2", "new_bonds_angstrom": {"Hf3–O86": 2.34, "Hf9–O249": 2.4, "Hf18–H251": 1.95, "Hf34–H251": 1.9, "Hf36–O184": 2.52, "Hf38–O87": 2.4}, "broken_bonds_angstrom": {"Hf38–O46": 3.31, "Hf38–O120": 3.26, "O86–Al161": 2.81, "Al144–O202": 2.91}, "atoms_with_a_hole": [{"atom": "O236", "which": "2.6 Å from the defect's centre", "place": "1.5 Å into the amorphous HfO₂ from interface 2", "bonds_angstrom": {"Al161": 1.801, "Hf37": 2.208, "Hf34": 2.248, "Hf11": 2.326}, "iao_charge": -0.84, "O 1s shift, eV": {"HSE06": 0.25, "r²SCAN": 0.22, "PBEsol": 0.22}, "parts_of_PBEsol's_shift_eV": {"initial_state": -0.1, "final_state": 0.32}, "change_eV": {"HSE06": -0.25, "r²SCAN": -0.25, "PBEsol": -0.23}, "parts_of_PBEsol's_change_eV": {"initial_state": -0.28, "final_state": 0.05}}, {"atom": "Hf34", "which": "bonded to the added H", "place": "1.1 Å into the amorphous HfO₂ from interface 2", "bonds_angstrom": {"H251": 1.9, "O193": 1.995, "O230": 2.021, "O87": 2.082, "O236": 2.248, "O42": 2.255, "O189": 2.344, "O214": 2.733}, "iao_charge": 1.46, "Hf 4f shift, eV": {"HSE06": -0.29, "r²SCAN": -0.27, "PBEsol": -0.28}, "parts_of_PBEsol's_shift_eV": {"initial_state": -0.31, "final_state": 0.03}, "change_eV": {"HSE06": -0.74, "r²SCAN": -0.7, "PBEsol": -0.67}, "parts_of_PBEsol's_change_eV": {"initial_state": -0.62, "final_state": -0.05}}, {"atom": "O204", "which": "2.4 Å from the defect's centre", "place": "0.9 Å into the amorphous Al₂O₃ from interface 2", "bonds_angstrom": {"Al122": 1.749, "Al170": 1.756, "Hf18": 2.111}, "bond_angles_degrees": [117, 118, 123], "iao_charge": -0.85, "O 1s shift, eV": {"HSE06": 0.05, "r²SCAN": 0.02, "PBEsol": 0.03}, "parts_of_PBEsol's_shift_eV": {"initial_state": 0.12, "final_state": -0.09}, "change_eV": {"HSE06": -0.66, "r²SCAN": -0.64, "PBEsol": -0.58}, "parts_of_PBEsol's_change_eV": {"initial_state": -0.59, "final_state": 0.01}}], "near_atoms_angstrom": {"H251": [0.0, 0.0, 0.0], "Hf34": [-1.42, 0.88, 0.91], "Hf18": [1.64, -0.26, 1.01], "O193": [0.03, 0.63, 2.26], "O113": [0.81, -2.12, 0.63], "O68": [-0.42, 0.26, -2.32], "O204": [2.15, 0.06, -1.02], "O230": [-0.82, 2.21, -0.49], "O236": [-1.76, -1.31, 1.31], "Al122": [1.14, -0.5, -2.34], "O189": [-2.84, -0.12, -0.66], "O109": [2.27, 1.73, 1.32], "Al161": [-2.51, -1.91, -0.21], "Al135": [-2.13, -0.17, -2.38], "Al143": [-0.78, 2.15, -2.28], "O173": [-1.68, -2.14, -1.82], "O71": [1.19, -2.23, -2.57]}, "PBEsol's initial-state changes of the near atoms' lines, with no hole, eV": {"Hf34 4f": -0.62, "Hf18 4f": -0.3, "O193 1s": -0.21, "O113 1s": -0.26, "O68 1s": -0.5, "O204 1s": -0.59, "O230 1s": -0.11, "O236 1s": -0.28, "Al122 2p": -0.33, "O189 1s": -0.27, "O109 1s": -0.2, "Al161 2p": -0.18, "Al135 2p": -0.25, "Al143 2p": -0.14, "O173 1s": -0.1, "O71 1s": -0.21}}], "agreement_of_the_functionals_on_the_changes": {"margin": 0.1, "all methods": {"on_each_atom's_sign": {"agree": 5, "disagree": 0, "too_close_to_tell": 1}, "on_each_pair's_order": {"agree": 14, "disagree": 0, "too_close_to_tell": 1}}, "r²SCAN against HSE06": {"on_each_atom's_sign": {"agree": 5, "disagree": 0, "too_close_to_tell": 1}, "on_each_pair's_order": {"agree": 14, "disagree": 0, "too_close_to_tell": 1}, "mean_difference": 0.0133, "mean_absolute_difference_as_percent_of_the_mean_size": 2.2, "mean_absolute_difference_in_changes_between_atoms_as_percent_of_their_mean_size": 1.9}, "PBEsol against HSE06": {"on_each_atom's_sign": {"agree": 5, "disagree": 0, "too_close_to_tell": 1}, "on_each_pair's_order": {"agree": 14, "disagree": 0, "too_close_to_tell": 1}, "mean_difference": 0.00333, "mean_absolute_difference_as_percent_of_the_mean_size": 9.0, "mean_absolute_difference_in_changes_between_atoms_as_percent_of_their_mean_size": 9.2}}, "median minutes for one hole on 32 CPUs, with each functional starting from the last one's orbitals": {"PBEsol": 4.2, "r²SCAN": 4.0, "HSE06": 27.2}, "run_times": ["single points of the ground state in VASP, in PBEsol, then r²SCAN, then HSE06, 3 runs (250 to 251 atoms): 2,597 to 4,221 s each on 32 vCPUs (AMD EPYC, Intel Xeon).", "single points with a core hole in VASP, in PBEsol, then r²SCAN, then HSE06, 18 runs (250 to 251 atoms): 1,531 to 4,023 s each on 32 vCPUs (AMD EPYC, Intel Xeon)."]}